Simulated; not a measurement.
{"formula": "CsMnZr6I14", "space_group": "Cmce", "property": "electric field gradients and quadrupole couplings", "method": {"name": "r²SCAN+rVV10", "program": "dft", "known_error": "In our tests on 74 crystals, 83 quadrupole couplings of various elements lay typically 10% from the measured ones, and within 25% four times in five, though small ones can be far off."}, "notes": ["The gradients are for atoms at rest. Vzz is the tensor's principal value of largest size. A coupling is the size of eQVzz/h, for the isotope's tabulated quadrupole moment Q (Stone, IAEA, INDC(NDS)-0833, 2021). A site's number counts its element's sites in the structure's order.", "Spin–orbit coupling is left out, which can move the gradients at and beside I. In our tests it moved some heavy elements' by next to nothing, and Bi's in Bi₂Se₃ by over half.", "The remaining notes are on the crystal's structure and ground state.", "The gap of a halide in r²SCAN+rVV10 is typically 25 to 35% too narrow, by our tests."], "structure": {"cell": {"a": 16.135, "b": 14.437, "c": 13.162}, "sites": [["Cs", "4a", 0, 0, 0], ["Mn", "4b", 0.5, 0, 0], ["Zr", "8f", 0, 0.14, 0.3967], ["Zr", "16g", 0.1103, 0.0677, 0.6111], ["I", "8d", 0.2471, 0, 0], ["I", "8e", 0.25, 0.3459, 0.25], ["I", "8f", 0, 0.1606, 0.7603], ["I", "16g", 0.1253, 0.0886, 0.2484], ["I", "16g", 0.1257, 0.2456, 0.5052]], "relaxed_in": "r²SCAN+rVV10", "starting_structure": "a measured one from the Crystallography Open Database"}, "values": {"sites": {"Cs": {"Vzz_1e21_V_per_m2": -1.85, "asymmetry": 0.04, "isotope": "133Cs", "quadrupole_coupling_size_MHz": 0.153, "highest_NQR_line_MHz": 0.033}, "Mn": {"Vzz_1e21_V_per_m2": 1.06, "asymmetry": 0.09, "isotope": "55Mn", "quadrupole_coupling_size_MHz": 8.42, "highest_NQR_line_MHz": 2.52}, "Zr1": {"Vzz_1e21_V_per_m2": -1.37, "asymmetry": 0.32, "isotope": "91Zr", "quadrupole_coupling_size_MHz": 5.83, "highest_NQR_line_MHz": 1.72}, "Zr2": {"Vzz_1e21_V_per_m2": -8.86, "asymmetry": 0.2, "isotope": "91Zr", "quadrupole_coupling_size_MHz": 37.7, "highest_NQR_line_MHz": 11.2}, "I1": {"Vzz_1e21_V_per_m2": -17.5, "asymmetry": 0.76, "Vzz_axis": "at 90° to its shortest bond (to Zr)", "isotope": "127I", "quadrupole_coupling_size_MHz": 291, "highest_NQR_line_MHz": 80.3}, "I2": {"Vzz_1e21_V_per_m2": 32.1, "asymmetry": 0.42, "Vzz_axis": "at 23° to its shortest bond (to Zr)", "isotope": "127I", "quadrupole_coupling_size_MHz": 534, "highest_NQR_line_MHz": 155}, "I3": {"Vzz_1e21_V_per_m2": 21.5, "asymmetry": 0.76, "Vzz_axis": "at 38° to its shortest bond (to Zr)", "isotope": "127I", "quadrupole_coupling_size_MHz": 357, "highest_NQR_line_MHz": 98.3}, "I4": {"Vzz_1e21_V_per_m2": -16.3, "asymmetry": 0.46, "Vzz_axis": "at 86° to its shortest bond (to Zr)", "isotope": "127I", "quadrupole_coupling_size_MHz": 272, "highest_NQR_line_MHz": 78.5}, "I5": {"Vzz_1e21_V_per_m2": -18.6, "asymmetry": 0.39, "Vzz_axis": "at 88° to its shortest bond (to Zr)", "isotope": "127I", "quadrupole_coupling_size_MHz": 310, "highest_NQR_line_MHz": 90.3}}}, "ground_state": {"method": "r²SCAN+rVV10", "program": "dft", "energy_above_hull_meV_per_atom": 0, "magnetic_order": "none"}, "notes_on_the_results": {"notes": ["By Löwdin's projections, I2's p orbital along the axis of Vzz holds 1.69 electrons, and the two across it 1.90 each on average; I3's p orbital along the axis of Vzz holds 1.68 electrons, and the two across it 1.79 each on average; I5's p orbital along the axis of Vzz holds 1.84 electrons, and the two across it 1.71 each on average. These counts move charge from anions to cations, so they compare only between sites with like neighbours, and to about 0.03 electron. In our tests such counts followed large changes of a gradient, but not always those of about 10%."]}, "run_times": {"this_property": ["r²SCAN+rVV10 single point with electric field gradients (44 atoms, 32 k-points): 89 s on 16 vCPUs (Intel Xeon).", "r²SCAN+rVV10 single point (44 atoms, 32 k-points): 2.6 min on 16 vCPUs (Intel Xeon).", "Together these used 65 vCPU-minutes."]}}